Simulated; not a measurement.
{"formula": "Mo2C", "space_group": "P-31m", "property": "surface energy and work function", "of": {"face": "(1 1 -2 1)", "termination": "half a plane of C, with 3 Mo at 0.96 Å beneath it as cut"}, "method": {"name": "r²SCAN on a slab", "program": "dft", "known_error": "In our r²SCAN tests, work functions were 0.2 eV too low on average and up to 0.7 (37 faces of 16 crystals), and five elements' mean surface energies within 21% of measurement; compounds' are untested."}, "notes": ["The surface stress is rough: in our test on one face of a metal, it went from 0.8 to 1.9 N/m with the mesh and the thickness.", "The cut leaves half of one plane on each side, and a face that ends in a whole plane can have very different values.", "The cut breaks 42.9 Mo–Mo (2.93 to 3.01 Å) and 14.3 Mo–C (2.10 to 2.11 Å) bonds per nm², for the two new faces together.", "The slab is bare and stoichiometric. A learned potential (PET-OMat) chose its cut and starting positions, from which r²SCAN relaxed it. A reconstruction may have been missed, and no other thickness was tried."], "values": {"surface_energy_J_per_m2": 2.5, "work_function_eV": 4.67, "tensile_surface_stress_averaged_over_directions_N_per_m": 1.8, "outer_atoms_move_out_from_slab_middle_A": {"C": -0.26}}, "measured": ["Measured on Mo2C (phase not stated): work function 4.74 eV."], "structure": {"cell": {"a": 5.216, "c": 4.751}, "sites": [["Mo", "6k", 0.3334, 0, 0.2481], ["C", "1a", 0, 0, 0], ["C", "2d", "1/3", "2/3", 0.5]], "relaxed_in": "r²SCAN", "starting_structure": "a calculated one from the Open Quantum Materials Database", "slab": {"atoms": 90, "thickness_A": 11.4, "surface_cell": {"a": 7.06, "b": 14.11, "gamma": 100.4}}}, "ground_state": {"method": "r²SCAN", "program": "dft", "energy_above_hull_meV_per_atom": 19, "magnetic_order": "none"}, "notes_on_the_results": {"notes": ["Another cut of this face gives 2.52 J/m², as the mean of its two sides.", "The remaining notes are on the crystal's structure and ground state.", "The crystal lies 19 meV per atom above another structure of this formula, one from the Materials Project in space group Pbcn."]}, "run_times": {"this_property": ["The learned potential PET-OMat, screening and relaxations of candidate slabs, 3 runs (at most 112 atoms): from 44 s (1 face) to 3.0 min (12 faces) on 16 vCPUs, summing to 4.6 min.", "r²SCAN relaxation in a fixed cell, 6 runs (cell with vacuum): from 55 s (27 atoms, 49 k-points, 5 steps) to 24 min (90 atoms, 18 k-points, 8 steps) on 16 vCPUs (AMD EPYC), summing to 40 min.", "r²SCAN single point, 12 runs: from 8 s (9 atoms, 1,694 k-points) to 5.3 min (90 atoms, 32 k-points, cell with vacuum) on 16 vCPUs, summing to 18 min.", "Together these used 17 vCPU-hours.", "These runs were for 6 cuts of its faces together."]}}